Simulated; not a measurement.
{"formula": "V5RhPd4", "space_group": "P4/mmm", "property": "magnetic ground state among collinear orders", "method": {"name": "r²SCAN", "program": "dft", "known_error": "On metals of V to Ni other than oxides and halides in our tests, it told rightly whether a magnet has a net moment or is an antiferromagnet in 82 of 96, made strong magnets' net moments 14% too large on average, and gave moments to 13 of 22 that have no magnetic order. Its competing phases and elements may have used any of our builds. Put on one zero, their energies agreed within 0.13 meV per atom in nine of ten, but about one magnetic run in fifty ended in another state."}, "notes": ["The moments are spins alone, and a site's is that within a sphere whose radius is about 0.4 of its atom's shortest bond.", "A label such as V1 counts that element's sites, in the structure's order.", "Plain r²SCAN's moments in the antiferromagnetic metals that we tested were about right where the measured ones are large, but 1 to 2 μB too high where those are about 2 μB or less. Plain r²SCAN also gives moments, small or large, to many metals that have no magnetic order."], "caution": "Some of these results are doubtful; see the notes after them.", "values": {"magnetic_order": "antiferromagnetic", "kind_of_order_is_decided_in_this_method": true, "net_moment_μB_per_formula_unit": 0.0, "site_moments_μB": {"V1": [1.37, -1.37], "V2": [1.34, -1.34], "V3": [1.0, -1.0]}, "list_of_orders": [{"order": "the ground state's order (spins opposed in all of the V1–V1 pairs at 2.68 Å, none of the V3–V3 pairs at 3.66 Å, none of the V1–V2 pairs at 3.89 Å and none of the V2–V3 pairs at 3.91 Å)", "energy_meV_per_magnetic_atom": -48}, {"order": "spins opposed in all of the V1–V1 pairs at 2.68 Å, all of the V3–V3 pairs at 3.66 Å, none of the V1–V2 pairs at 3.89 Å and none of the V2–V3 pairs at 3.91 Å", "energy_meV_per_magnetic_atom": -47}, {"order": "spins opposed in all of the V1–V1 pairs at 2.68 Å, none of the V3–V3 pairs at 3.66 Å, none of the V1–V2 pairs at 3.89 Å and all of the V2–V3 pairs at 3.91 Å", "energy_meV_per_magnetic_atom": -43}, {"order": "no moments", "energy_meV_per_magnetic_atom": 0}]}, "structure": {"cell": {"a": 2.711, "c": 19.167}, "sites": [["V", "1a", 0, 0, 0], ["V", "2g", 0, 0, 0.2022], ["V", "2g", 0, 0, 0.4055], ["Rh", "1d", 0.5, 0.5, 0.5], ["Pd", "2h", 0.5, 0.5, 0.1012], ["Pd", "2h", 0.5, 0.5, 0.3032]], "relaxed_in": "r²SCAN", "starting_structure": "a calculated one from the Alexandria database"}, "ground_state": {"method": "r²SCAN", "program": "dft", "energy_above_hull_meV_per_atom": 73}, "notes_on_the_results": {"notes": ["By their coarse meshes of k-points, the list's energies can be several meV off.", "Spins are opposed in all of the V1–V1 pairs at 2.71 Å and in all of the V2–V2 pairs at 2.71 Å. The spins form alternating (110) layers, 1.9 Å apart.", "This is the lowest state found from 31 collinear starts. The list's distances and energies, per V, are from rougher runs with fewer k-points, on the structure relaxed from parallel spins. With the two compared states relaxed and with the full k-points, this state lies 59 meV per V below the state without moments. The list leaves out further states, from −39 up."]}}